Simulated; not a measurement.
{"formula": "Ce9Ni26P12", "space_group": "P-6m2", "property": "band gap", "method": {"name": "HSE06, without phonons or spin–orbit coupling", "program": "dft", "known_error": "In our tests HSE06 closed several narrow gaps, of up to 0.3 eV, and an optical one of 0.75 eV. A zero can also be false where the real crystal has a lower symmetry."}, "notes": ["The remaining notes are on the crystal's structure and ground state.", "r²SCAN leaves the 4f electron of trivalent Ce at the Fermi level, which can make an insulator a metal. A partly filled 4f shell has several states in r²SCAN, and a calculation can end in one that is up to 0.1 eV per atom above the lowest.", "r²SCAN can give a metal moments that are too large, or that the real one lacks, and can choose the wrong order."], "caution": "Some of these results are doubtful; see the notes after them.", "structure": {"cell": {"a": 14.229, "c": 3.826}, "sites": [["Ce", "3j", 0.2415, 0.7585, 0], ["Ce", "3j", 0.5259, 0.4741, 0], ["Ce", "3k", 0.9092, 0.0908, 0.5], ["Ni", "1a", 0, 0, 0], ["Ni", "1d", "1/3", "2/3", 0.5], ["Ni", "3j", 0.7313, 0.2687, 0], ["Ni", "3k", 0.144, 0.856, 0.5], ["Ni", "3k", 0.432, 0.568, 0.5], ["Ni", "3k", 0.6107, 0.3893, 0.5], ["Ni", "6l", 0.0035, 0.285, 0], ["Ni", "6m", 0.4093, 0.121, 0.5], ["P", "3j", 0.0932, 0.9068, 0], ["P", "3j", 0.8186, 0.1814, 0], ["P", "6m", 0.0571, 0.3874, 0.5]], "relaxed_in": "r²SCAN", "starting_structure": "a measured one from the Crystallography Open Database"}, "values": {"band_gap_eV": 0.0, "sizes_of_the_largest_moments_within_atomic_spheres_μB": {"Ce": 1.03, "Ni": 0.79}}, "ground_state": {"method": "r²SCAN", "program": "dft", "energy_above_hull_meV_per_atom": 40, "band_gap_eV": 0.0, "magnetic_order": "ferrimagnetic", "kind_of_order_is_decided_in_this_method": false}, "notes_on_the_results": {"notes": ["Neither spin has a gap at the Fermi level in HSE06.", "HSE06's state is the lower of two that were found with the d or f orbitals filled differently, by 20 meV per atom.", "HSE06's run for the gap ends with other moments than the ground state's: the net moment per formula unit goes from 1.58 to 6.65 μB and the moment on one Ni goes from 0.02 to 0.66 μB.", "The remaining notes are on the crystal's structure and ground state.", "Its volume ends 6% smaller than in the measured structure from which it began, which is beyond the usual error.", "An atom of Ni has a shortest bond of 2.30 Å, against 2.43 in the starting structure. So it may have ended in a lower spin state than the real crystal's, and then the structure, moments and gap aren't the real one's.", "The magnetic order is undecided, since the lowest states are too close to rank with confidence."]}, "run_times": {"this_property": ["r²SCAN single point, 9 runs (47 atoms, spin-polarised): from 2.5 min to 5.4 min (both of those: 81 k-points, light settings) on 16 vCPUs (Intel Xeon), summing to 33 min.", "HSE06 single point with band energies, 2 runs (47 atoms, 20 k-points, bands at 3 k-points, spin-polarised): 35 min to 4.9 h each on 32 vCPUs.", "PBEsol+U single point, with its SCF unconverged (47 atoms, 4 k-points, spin-polarised): 4.5 min on 4 vCPUs (AMD EPYC).", "PBEsol+U single point, 2 runs (47 atoms, 4 k-points, spin-polarised): 2.4 to 5.2 min each on 4 vCPUs (AMD EPYC).", "PBEsol+U search for the lowest filling of the orbitals (47 atoms, 4 k-points, spin-polarised, light settings): 3.8 min on 16 vCPUs (Intel Xeon).", "Together these used 187 vCPU-hours."]}}